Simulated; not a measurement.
{"series": "The residual resistivity of WC (WC type) with Ru on sites of W", "what_changes": "their number", "about": "These values are gathered from the members' own records, and the series may have further members that aren't given here. A pair of members is compared in the methods that have both. The methods disagree on it if two put it in opposite orders, each by more than any stated margin, and it's otherwise too close to tell if one is within that margin. Signs are counted likewise. A percentage is null where the mean size is within the margin. Agreement between methods doesn't show that they're right.", "quantities": [{"quantity": "the residual resistivity, in µΩ·cm", "methods_and_checks": ["The Kubo–Greenwood formula on plane-wave DFT in VASP, with our own extrapolation from an added scattering rate η to none, in three random supercells of about 200 sites, with their atoms at rest after relaxations by a learned potential and then PBEsol. The cells' scatter leaves a value unsure by several per cent or more, in all the methods alike, so close members' order is unsure. We didn't calculate whether a crystal would hold so much disorder. We compared about 680 of our results with about 3 defects for each 100 sites, in PBEsol, with the dilute limit by another method and program, which they needn't match exactly. In hosts with ample carriers, about 530 defects with no spin gave a median of 0.99 times that limit, with four fifths between 0.78 and 1.22 times, and all between 0.3 and 2.5. Another 70 weak scatterers, whose limit is under 5 µΩ·cm, gave 0.8 to 2.3 times, and 34 that were run with spin 0.2 to 1.9. In semimetals and other hosts with few carriers, 46 gave 0.1 to 3.3 times. That leaves out the cases that we call unresolved and ten whose guests lay in another place, and no larger amount was compared. The functionals share these errors, so their spread is no bound on them. This method narrowly passed its lab check on crystals. r²SCAN (or PBEsol, for three with moments) was off by a factor of 1.32 on average, where our limit for passing is 1.35, against the measured residual resistivities of 21 crystals with 2 to 26% of vacancies or solutes. It gave 0.6 to 1.3 times the measured value, but 3.5 times for one nitride whose perfect crystal is unstable. It put in the right order all ten pairs that differ only in amount, and whose measured values differ by over 20%. None had interstitials or exchanged atoms, and none was of NiAl, TiN, Ru, Mo, Rh or Ir."], "members": [{"member": "2.9 for each 100 of all its sites, which is 6% of its W sites", "note": "In r²SCAN, PBEsol and LDA the cells differ so much that the value is over 15% unsure. In r²SCAN, PBEsol and LDA a higher range of η moves the value by over 20%. In r²SCAN, PBEsol and LDA the cells have so few levels near the Fermi level that the extrapolation is doubtful.", "r²SCAN": 118.0, "PBEsol": 109.0, "LDA": 101.0}, {"member": "11.8 for each 100 of all its sites, which is 24% of its W sites", "r²SCAN": 177.0, "PBEsol": 167.0, "LDA": 166.0}], "agreement": {"margin": 2.0, "all methods": {"on_each_member's_sign": {"agree": 2, "disagree": 0}, "on_each_pair's_order": {"agree": 1, "disagree": 0}}, "PBEsol against r²SCAN": {"on_each_member's_sign": {"agree": 2, "disagree": 0}, "on_each_pair's_order": {"agree": 1, "disagree": 0}, "mean_difference": -9.5, "mean_absolute_difference_as_percent_of_the_mean_size": 6.4, "mean_absolute_difference_in_changes_between_members_as_percent_of_their_mean_size": 1.7}, "LDA against r²SCAN": {"on_each_member's_sign": {"agree": 2, "disagree": 0}, "on_each_pair's_order": {"agree": 1, "disagree": 0}, "mean_difference": -14.0, "mean_absolute_difference_as_percent_of_the_mean_size": 9.5, "mean_absolute_difference_in_changes_between_members_as_percent_of_their_mean_size": 10.2}}}]}